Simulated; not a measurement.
{"formula": "Fe4Te3Se", "space_group": "Imm2", "property": "band gap", "method": {"name": "HSE06, without phonons or spin–orbit coupling", "program": "dft", "known_error": "In our tests on 44 magnetic insulators of 3d metals, HSE06 missed the measured gap, mostly an edge of absorption, by 0.7 eV on average, and was usually too wide."}, "notes": ["Whether the gap is direct is judged in the zone of the magnetic cell, which is twice as large as the crystal's primitive cell and folds its bands.", "Spin–orbit coupling, which is left out, may narrow this gap.", "In our tests on 257 tellurides, it took 0.2 eV off the gap in the median, and up to 0.6.", "HSE06 can open a false gap in a magnetic chalcogenide, pnictide or intermetallic compound of V, Cr, Fe, Co or Ni that is really a metal, or make a real gap far too wide: in one of our tests three times the measured one.", "HSE06 with spin–orbit coupling isn't set up here for magnets.", "The remaining notes are on the crystal's structure and ground state.", "In square sheets of Fe in tetrahedra, r²SCAN gives moments that are too large, and often a gap. Real crystals with such sheets are mostly metals, with smaller moments or, as in FeSe and LiFeAs, no magnetic order.", "r²SCAN+rVV10 can give a metal moments that are too large, or that the real one lacks, and can choose the wrong order."], "structure": {"cell": {"a": 5.498, "b": 5.521, "c": 12.603}, "sites": [["Fe", "8e", 0.2334, 0.2309, 0], ["Te", "2a", 0, 0, 0.1545], ["Te", "2a", 0, 0, 0.6295], ["Te", "2b", 0, 0.5, 0.8635], ["Se", "2b", 0, 0.5, 0.3841]], "relaxed_in": "r²SCAN+rVV10", "starting_structure": "a calculated one from the Materials Project"}, "values": {"band_gap_eV": 0.82, "gap_type": "indirect", "least_direct_gap_eV": 0.91, "band_gap_with_spin_orbit_eV": null}, "ground_state": {"method": "r²SCAN+rVV10", "program": "dft", "energy_above_hull_meV_per_atom": 0, "band_gap_eV": 0.0, "band_gap_with_spin_orbit_eV": 0.0, "magnetic_order": "antiferromagnetic"}, "notes_on_the_results": {"notes": ["The structure was relaxed as a metal's, since r²SCAN+rVV10 leaves it no gap.", "The remaining notes are on the crystal's structure and ground state.", "The crystal's relaxation began in space group I4mm with 8 atoms in the primitive cell, and didn't keep that symmetry."]}, "run_times": {"this_property": ["HSE06 single point with band energies, 4 runs (16 atoms, 45 k-points, spin-polarised): from 83 s (bands at 5 k-points) to 3.2 min (bands at 9 k-points) on 32 vCPUs, summing to 11 min.", "PBEsol+U single point, 2 runs (16 atoms, 8 k-points, spin-polarised): 18 to 29 s each on 4 vCPUs (Intel Xeon).", "PBEsol+U search for the lowest filling of the orbitals (16 atoms, 8 k-points, spin-polarised, light settings): 6.9 min on 4 vCPUs (Intel Xeon).", "Together these used 6.3 vCPU-hours."]}}